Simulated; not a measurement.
{"formula": "Co2NiRh", "space_group": "I4/mmm", "property": "relaxed structure and formation energy", "method": {"name": "r²SCAN", "program": "dft", "known_error": "On magnetic metals in our tests, it missed measured formation enthalpies by 0.08 eV per atom and volumes by 2% on average. Its competing phases and elements may have used any of our builds. Put on one zero, their energies agreed within 0.13 meV per atom in nine of ten, but about one magnetic run in fifty ended in another state."}, "notes": ["A learned potential took the relaxation's first steps, and DFT finished it. No distortion of lower symmetry was looked for, except any that an order of spins or orbitals brings, so the crystal may be unstable against one.", "The hull is built from a list of measured and predicted phases of these elements, in the same method. Most of those were relaxed by a learned potential and then loosely by DFT, which in a few left the potential's cell as it was.", "In our tests the cohesive energies of 22 transition metals missed by 0.4 eV per atom on average, and a compound carries its elements' errors in proportion.", "The states at the Fermi level are averaged over about 0.1 eV.", "The formation energy is relative to ferromagnetic fcc Co (lower in r²SCAN than its usual form), ferromagnetic fcc Ni and fcc Rh.", "Our list of phases has no other structure of this formula, so none was compared.", "r²SCAN puts the magnetic metals Cr, Fe and Co too low in energy beside many of their compounds, so one that has been made can seem unstable, most of all where that element is among its competing phases. In our tests, the formation energies of CoSb, Co₂P, Zr₂Co, HfCo₂, FeGe, FeSi and Cr₃Si lay about 0.1 to 0.2 eV per atom above measured ones, but those of Pt's alloys with Cr or Fe (CrPt₃, FePt, FePt₃ and Fe₃Pt) lay about as far below.", "The calculation leaves out spin–orbit coupling, which is strong on Rh, and can change or remove the moments, and with them the order and any gap.", "r²SCAN can give a metal moments that are too large, or that the real one lacks, and can choose the wrong order."], "structure": {"cell": {"a": 3.623, "c": 7.164}, "sites": [["Co", "4d", 0, 0.5, 0.25], ["Ni", "2a", 0, 0, 0], ["Rh", "2b", 0, 0, 0.5]], "relaxed_in": "r²SCAN", "before_relaxation": {"source": "a calculated one from the Alexandria database", "space_group": "I4/mmm", "cell": {"a": 3.633, "c": 7.253}, "sites": [["Co", "4d", 0, 0.5, 0.25], ["Ni", "2a", 0, 0, 0], ["Rh", "2b", 0, 0, 0.5]]}}, "values": {"formation_energy_eV_per_atom": -0.003, "energy_above_hull_meV_per_atom": 23, "cohesive_energy_eV_per_atom": 4.89, "band_gap_eV": 0.0, "states_at_fermi_level_per_eV_per_atom": 0.7, "unenhanced_sommerfeld_coefficient_mJ_per_K2_per_mol_of_atoms": 1.65, "density_g_per_cm3": 9.87, "volume_Å3_per_atom": 11.75, "magnetic_order": "ferromagnetic", "kind_of_order_is_decided_in_this_method": true, "net_moment_μB_per_formula_unit": 5.73, "dimensions_of_bonding": 3, "is_polar": false, "nearest_neighbours_Å": {"Co–Ni": 2.55, "Co–Rh": 2.55}, "neighbours": {"Co": "4 Ni at 2.55 Å, 4 Rh at 2.55 Å and 4 Co at 2.56 Å [cuboctahedron]", "Ni": "8 Co at 2.55 Å and 4 Rh at 2.56 Å [cuboctahedron]", "Rh": "8 Co at 2.55 Å and 4 Ni at 2.56 Å [cuboctahedron]"}, "shortest_distances_of_other_pairs_Å": {"Ni–Ni": 3.62, "Rh–Rh": 3.62}, "lowest_mixture_of_other_formulas": [{"formula": "Co7Rh6", "space_group": "R-3m", "share_of_atoms": 0.542, "formation_energy_eV_per_atom": -0.029, "structure_is_from": "our own calculations"}, {"formula": "CoNi", "space_group": "Pmma", "share_of_atoms": 0.405, "formation_energy_eV_per_atom": -0.024, "structure_is_from": "our own calculations"}, {"formula": "CoNi8", "space_group": "I4/mmm", "share_of_atoms": 0.054, "formation_energy_eV_per_atom": -0.007, "structure_is_from": "Alexandria"}], "energy_above_that_mixture_meV_per_atom": 23}, "run_times": {"relaxation_and_ground_state": ["The learned potential PET-OMat, first guess at the structure, which DFT may not use (4 atoms): 9 s on 4 vCPUs (AMD EPYC).", "r²SCAN single point, 15 runs: from 7 s (4 atoms, 800 k-points, spin-polarised, light settings) to 65 s (8 atoms, 968 k-points, spin-polarised) on 4 vCPUs, summing to 5.0 min.", "r²SCAN single point, 3 runs (spin-polarised, light settings): from 6 s (8 atoms, 432 k-points) to 15 s (16 atoms, 216 k-points) on 16 vCPUs, summing to 36 s.", "r²SCAN relaxation (4 atoms, 864 k-points, spin-polarised, 6 steps): 34 s on 4 vCPUs (Intel Xeon).", "r²SCAN relaxation, 5 runs (spin-polarised): from 6 s (8 atoms, 384 k-points, 5 steps) to 15 s (8 atoms, 384 k-points, 10 steps) on 16 vCPUs, summing to 60 s.", "r²SCAN single point with band energies (4 atoms, 4,500 k-points, bands at 392 k-points, spin-polarised): 15 s on 16 vCPUs (Intel Xeon).", "Together these used 52 vCPU-minutes."]}}